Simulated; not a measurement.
{"step": "Ir(MeCp)(cod)* + O* → Ir(cyclo[CCH2CH2CHCHCH2CH2CH])(MeCp)* + OH*", "covered_by": "O*, 14 in the cell, or 7.7 a nm²", "abbreviations": {"MeCp": "methylcyclopentadienyl, C6H7", "cod": "1,5-cyclooctadiene, C8H12"}, "face": "Ir(211)", "about": "Part of a network of reactions for the thermal atomic layer deposition of Ir on itself. The slab was cut from the crystal at rev-vdW-DF2's lattice (a = 3.859 Å), and is 8.5 Å thick, with its lowest 50% of atoms held. It has (111) terraces three atoms wide, between (100) steps. In rev-vdW-DF2's tests of this slab with Cl, CO and an adatom, a finer k-mesh than the energies' moved an energy of adsorption by up to 0.008 eV (0.4%), a wider cell (where the site was the same) by 0.009 eV (0.5%), and more held layers by 0.02 eV (1.2%), where the percentages are of those energies' mean size.", "method": "Plane-wave PAW DFT in our DFT code. rev-vdW-DF2 made the structures and vibrations, from starts that learned potentials proposed, and r²SCAN+rVV10, optB88-vdW and RPBE are single points on those structures. optB88-vdW is close kin to rev-vdW-DF2, so their agreement shows little. RPBE has no dispersion, so it binds large fragments too weakly, to the slab and to each other. A star marks what is adsorbed. Energies are electronic, with no zero-point energy unless they say so. PET-MAD ran with D3 dispersion. The slab is Ir120, with its lowest 60 atoms held, in a cell of 1.82 nm² by 30 Å, with a dipole correction. Its k-mesh is 2×2 shifted for structures and 2×2 shifted for energies, which are extrapolated from a Gaussian smearing of 0.2 eV. Each energy had a search for lower electronic states. rev-vdW-DF2's also tested for a magnet, and the other methods have spin only where it found one. In a bond or a structure the slab's atoms are marked (s) and the layer's (l), and z is from the slab's highest atom under the layer alone. Atoms count as bonded within 1.22 times the sum of their covalent radii plus 0.1 Å, and hollows of different stacking aren't told apart. Wavenumbers are with the slab held still, so by the reduced mass the stretch of a bond to one of its atoms is too low, by up to about half where that atom is much the lighter. The layer is held still too, so the stretch of a heavy atom's bond to one of its light atoms can be several times too low. The layer's copies are spectators, and whatever the equation names is added to them. Every structure has that same count, which stay whole on the slab but are arranged anew, and its energy is taken against the layer alone, as its own search arranged it, which needn't be the lowest way. What is added can squeeze the spectators into the rest of a small cell, which can cost more than on a wide face at this coverage. Only a metal atom that is added, bare or in a complex, may bond to spectators, and not if one of its ligands is their like. Any other bond to one counts as another species, and so as another step. Whether such a layer would form, or last at a process's temperature, isn't tested here. Each reactant and product is at its lowest found, in a cell of its own with the whole layer. But Ir(MeCp)(cod)* was sought by landing the free molecule, so a lower form may lie behind a barrier. A path may pass through such a form, and the values still count from the given one.", "the_layer_alone_in_rev-vdW-DF2": {"copies_by_their_bonds": {"O to 2 Ir": 10, "O to 3 Ir": 4}}, "search": "The learned potential PET-MAD began 18 scans and 40 guesses with the bonds half made, tried tops in 64 further arrangements of the spectators, and refined the lowest. A further search put DFT's top on the clean face among the spectators. DFT tried only the lowest few paths, and a lower one may exist. Moves between sites, of the spectators too, are taken to be faster than the step.", "known_errors": ["Against 15 barriers of small molecules on Ru, Rh, Ir and NiAl, derived from measurements (three are those of functionals that match molecular beams, one of them RPBE), the mean absolute error was 0.41 eV (46% of the mean size) in rev-vdW-DF2, 0.50 (55%) in r²SCAN+rVV10, 0.35 (39%) in optB88-vdW and 0.16 (18%) in RPBE. On average rev-vdW-DF2 put the 7 from the gas 0.56 eV (77%) too low, the 5 splittings on the surface 0.29 eV (31%) too low and the 3 recombinations 0.28 eV (22%) too high. In rev-vdW-DF2, 29 differences between them of over 0.2 eV (0.87 on average) were 58% off, and 86% had the right sign. So rev-vdW-DF2 missed our pass mark (0.2 eV and 25%, with differences under 50% off and 85% right in sign). RPBE met it. Trends between faces are barely tested. No measured case had a halogen, a precursor or a large ligand, or was on Mo or a silicide.", "In all 26 whole reactions that were checked against tabulated enthalpies (of metal halides, carbonyls and RuO₄), all four methods put the way from the gaseous precursor to the film too far uphill, by a mean 1.6 to 1.9 eV a molecule (47% to 57% of the mean size). Their spread doesn't show this error, and how it's shared among the steps is unknown.", "That check is of clean faces. Among spectators only two values were checked, water's binding among O on Ru and CO's barrier to burning among O on Rh (with 0.44 of a layer, against the measured 0.5), and the mean absolute error was 0.18 eV (20% of the mean size) in rev-vdW-DF2, 0.33 (37%) in r²SCAN+rVV10, 0.18 (21%) in optB88-vdW and 0.27 (30%) in RPBE. These are too few for a pass.", "A lower arrangement may exist. A fragment that is no step's reactant has seldom had such a start.", "Of 161 random states and tops on covered faces, a search twice as long from another seed found one lower by over 0.1 eV for 29 (18%), by 1.12 eV at most, and only a higher one for 25. It found one for 1 of the 2 that had none.", "In 14 random cases with no spin in the narrower cells, VASP's r²SCAN+rVV10 gave the saddles' heights over their two ends within 0.008 eV of this program's on average (1.0% of their mean size), and 0.04 eV at worst."], "outcome": "The top is a saddle that was converged on DFT's forces, with a negative curvature along its mode. DFT relaxations from its two sides gave the structures before and after it. Those could stop at 0.05 eV/Å, so either may be a shelf and no true minimum.", "top_above_the_reactants_eV": {"covered": {"rev-vdW-DF2": 1.43, "r²SCAN+rVV10": 1.47, "optB88-vdW": 1.52, "RPBE": 1.53, "range": "0.10 eV, 7% of their mean size (0.09 eV without RPBE)"}, "clean": {"r²SCAN+rVV10": 1.52, "optB88-vdW": 1.76, "RPBE": 2.26}}, "rise_of_the_top_from_the_clean_face_eV": {"r²SCAN+rVV10": 3.57, "optB88-vdW": 2.67, "RPBE": 1.42, "signs": "agree"}, "rates": {"about": "By transition-state theory, at kT/h over the highest in free energy of the top and the two sides, with no tunnelling, diffusion or count of equivalent paths. Where two fragments meet, a constant is per site, and is to be multiplied by both coverages. The adsorbate's atoms vibrate harmonically on a rigid slab, with imaginary modes and those under 50 cm⁻¹ raised to that, which understates the entropy of what is loosely bound. They leave out the layer's own vibrations and the entropy of its arrangements. The products apart have no energy here, so no rise to them is counted.", "°C": [200, 300, 400], "forward": {"rev-vdW-DF2_zero_point_change_to_the_top_eV": -0.16, "rev-vdW-DF2_prefactor_over_the_top_at_300_°C_per_s": "7.4e+12", "log10_rate_constant_per_s": {"rev-vdW-DF2": [-0.7, 1.7, 3.4], "r²SCAN+rVV10": [-1.1, 1.4, 3.1], "optB88-vdW": [-1.6, 1.0, 2.8], "RPBE": [-1.7, 0.9, 2.7], "range": [1.0, 0.8, 0.7], "range_without_RPBE": [0.9, 0.7, 0.6]}}}, "in_rev-vdW-DF2": {"apart": {"Ir(MeCp)(cod)*": "C to 1 Ir", "O*": "O to 3 Ir"}, "along_the_path": {"before": {"eV_against_the_top_on_the_structures_mesh": -1.14, "parting_C15–H16_Å": 1.1, "forming_H16–O35_Å": 2.72, "bonded": "C to 1 Ir; O to 2 Ir"}, "top": {"eV_against_the_top_on_the_structures_mesh": 0.0, "parting_C15–H16_Å": 1.56, "forming_H16–O35_Å": 1.09, "bonded": "C to 1 Ir; O to 2 Ir"}, "after": {"eV_against_the_top_on_the_structures_mesh": -0.11, "parting_C15–H16_Å": 2.51, "forming_H16–O35_Å": 0.98, "bonded": "O to 2 Ir"}}, "at_the_top": {"bonds_to_the_slab_Å": {"C11–Ir(s)": [2.4], "O35–Ir(s)": [2.02, 2.02]}, "own_bonds_Å": {"Ir1–C6": 2.32, "C2–C6": 1.49, "Ir1–C7": 2.28, "C6–C7": 1.44, "Ir1–C9": 2.21, "C7–C9": 1.43, "Ir1–C11": 2.34, "C9–C11": 1.47, "Ir1–C13": 2.24, "C6–C13": 1.43, "C11–C13": 1.46, "Ir1–C15": 2.01, "Ir1–C17": 2.18, "C15–C17": 1.41, "C17–C19": 1.52, "C19–C22": 1.55, "Ir1–C25": 2.13, "C22–C25": 1.53, "Ir1–C27": 2.15, "C25–C27": 1.44, "C27–C29": 1.51, "C15–C32": 1.5, "C29–C32": 1.54}, "bader_charge_e": 0.21, "bader_charges_e": {"Ir1": 0.61, "C2": 0.04, "C6": -0.04, "C7": -0.06, "C9": -0.12, "C11": -0.15, "C13": -0.1, "C15": -0.27, "C17": -0.07, "C19": 0.05, "C22": 0.05, "C25": -0.09, "C27": -0.09, "C29": 0.05, "C32": 0.04, "O35": -0.94}, "work_function_eV": {"the_layer_alone": 6.82, "with_it": 4.76}, "wavenumbers_cm-1": "430i 19 36 40 59 70 78 89 108 140 160 167 188 198 240 271 281 303 315 328 342 369 412 446 462 467 488 531 538 564 577 618 647 697 728 757 778 796 805 831 835 844 864 879 883 889 901 925 947 967 975 981 984 987 1005 1014 1016 1043 1058 1113 1132 1150 1160 1179 1193 1207 1213 1241 1260 1287 1288 1292 1311 1323 1334 1344 1355 1362 1395 1411 1419 1428 1430 1438 1442 1459 1469 2917 2922 2928 2946 2953 2962 2965 2976 2994 2997 3006 3020 3031 3033 3035 3124 3134 3145", "to_the_nearest_spectators_Å": ["H14–O(l) 2.47", "H10–O(l) 2.55", "O35–O(l) 2.75"], "structure_Å": "Ir1 0.00 0.00 3.61; C2 3.36 0.34 4.34; H3 3.36 -0.37 5.18; H4 4.34 0.29 3.83; H5 3.25 1.37 4.72; C6 2.31 0.02 3.34; C7 1.80 -1.29 3.03; H8 2.09 -2.21 3.53; C9 0.87 -1.18 1.95; H10 0.32 -2.00 1.51; C11 0.90 0.21 1.46; H12 0.00 0.67 1.02; C13 1.67 0.94 2.46; H14 1.84 2.01 2.46; C15 -1.97 -0.33 3.79; H16 -2.12 -0.40 2.24; C17 -1.41 -1.48 4.37; H18 -1.29 -2.40 3.79; C19 -1.29 -1.60 5.89; H20 -2.22 -2.02 6.32; H21 -0.50 -2.33 6.10; C22 -0.95 -0.24 6.52; H23 -1.88 0.30 6.78; H24 -0.43 -0.40 7.47; C25 -0.09 0.66 5.63; H26 0.94 0.80 5.99; C27 -0.61 1.69 4.78; H28 0.05 2.55 4.59; C29 -2.08 1.99 4.61; H30 -2.48 2.54 5.48; H31 -2.20 2.65 3.74; C32 -2.89 0.70 4.37; H33 -3.70 0.91 3.65; H34 -3.39 0.31 5.27; O35 -2.07 -0.41 1.15; Ir(s) 1.65 0.33 -0.82; Ir(s) -3.04 0.89 -0.05; Ir(s) -2.38 -2.00 -0.06; O(l) 3.49 3.50 1.39; O(l) 1.42 -3.91 0.22; O(l) -3.04 2.15 1.40"}}, "notes": ["Ir(MeCp)(cod)* is bound differently on the clean face (Ir to 4 Ir; C to 1 Ir (×6)), so the two faces' values are of unlike states.", "Some of the clean face's values are from a cell of another width.", "The two faces' tops are bound in unlike ways, so their difference includes a change of path."], "doubts": ["Some of these results are doubtful; see the notes after them."], "notes_on_the_results": {"doubts": ["In rev-vdW-DF2 1 of 5 starts of Ir(MeCp)(cod)* didn't stay as they were. The lowest of those became Ir(cod)* + (MeCp)*, 0.62 eV below the given state, which may be short-lived.", "Ir(MeCp)(cod)* on the clean face has a ring that lies on the slab, and holds its Ir by only one carbon, so it's well on the way to splitting."]}, "run_times": ["a search for a fragment's layers with the learned potential PET-MAD (158 atoms): 4,424 s on 16 vCPUs (AMD EPYC).", "anneals by molecular dynamics, and relaxations with a learned potential, and not DFT (134 atoms): 85 s on one shared H100.", "relaxations with a learned potential, and not DFT (134 atoms): 1 s on one shared H100.", "rev-vdW-DF2 relaxation of a slab in our DFT code, 4 runs (134 atoms): 183 to 268 s each on 16 vCPUs (AMD EPYC, Intel Xeon).", "rev-vdW-DF2 single point on a slab in our DFT code, with a search for lower electronic states, 4 runs (134 to 169 atoms): 190 to 1,810 s each on 16 vCPUs (AMD EPYC, Intel Xeon).", "a search for a fragment's poses with the learned potential PET-MAD (154 atoms): 2,899 s on 16 vCPUs (Intel Xeon).", "a search for a step's saddles with the learned potential PET-MAD, 3 runs (155 to 169 atoms): 808 to 7,111 s each on 16 vCPUs (AMD EPYC, Intel Xeon).", "a search for a fragment's poses among spectators with the learned potential PET-MAD (168 atoms): 2,429 s on 16 vCPUs (AMD EPYC).", "rev-vdW-DF2 search for a saddle and its ends in our DFT code, with the learned potential PET-MAD choosing the steps, 3 runs (169 atoms): 3,261 to 9,932 s each on 16 vCPUs (Intel Xeon).", "r²SCAN+rVV10 single point on a slab in our DFT code, with a search for lower electronic states, 2 runs (134 to 169 atoms): 417 to 558 s each on 16 vCPUs (AMD EPYC, Intel Xeon).", "optB88-vdW single point on a slab in our DFT code, with a search for lower electronic states, 2 runs (134 to 169 atoms): 161 to 206 s each on 16 vCPUs (AMD EPYC).", "RPBE single point on a slab in our DFT code, with a search for lower electronic states, 2 runs (134 to 169 atoms): 120 to 128 s each on 16 vCPUs (AMD EPYC, Intel Xeon).", "rev-vdW-DF2 force constants of an adsorbate by finite differences in our DFT code, 6 runs (169 atoms): 1,964 to 3,455 s each on 16 vCPUs (AMD EPYC, Intel Xeon)."]}